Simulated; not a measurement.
{"what": "The least recoil energy that knocks F off a surface, as in sputtering and in the ion step of plasma atomic layer etching", "surface": "a rearranged form of bare monoclinic HfO₂(001), then modified (O replaced by 2 F: 1 in the cell, or 0.9 per nm²)", "kick": "It's given to the F atom, along the outward normal.", "series": "Other records change the material, its ending, the modifier, its coverage, the kicked atoms or the angle.", "method": "Born–Oppenheimer molecular dynamics in plane-wave PAW DFT, with r²SCAN in VASP, a cutoff of 400 eV and no dipole correction. It has Γ alone, Gaussian smearing of 0.08 eV, whose free energy it follows, and the PAW files F, Hf_pv and O.", "search": "The kicked atoms are given one common velocity, and the rest start still, at 0 K. Velocity Verlet moves them on VASP's forces, with no thermostat and a time step that keeps each move under about 0.1 Å. As bonds stretch, the electrons are solved again from spin-polarised starts, and a lower state is taken. A trial near the threshold then goes back to about where that state became the lower. The energy that it still gains is added to the outward motion of the kicked atoms and their ligands. A trial ends once the leading atom has turned back, or has come clear, with whatever it carries, by 2.5 Å more than the covalent radii's sum and at least 4 Å, or by 0.8 Å less once it's over the whole slab and pulled by under 0.2 eV/Å. One that does neither in 1.6 ps or 700 steps, or that nears the slab's next image, counts as not leaving. One that is clear counts as leaving if it has energy to spare. That is its kinetic energy along the normal, less the binding that remains and the numerical drift of the total energy, of which a hot molecule, or one with atoms that weren't kicked, is charged only its rise's share. The binding comes from the slab and the fragment calculated apart, each neutral and as it stands. Kicks are tried until one that takes it off and one that doesn't lie within 6%. That assumes that a stronger kick never does less, which can fail where the atom runs into others or can take them with it. Where that seemed likely, a weaker kick was tried too.", "limits": "This is one site and one direction, and counts only the first flight. What leaves is taken to be neutral, and the electrons stay in their lowest state that was found. Their total spin is free to change, which a real flight may be too quick for, and would then cost more. There are no vibrations, which would spread the threshold, and no spin–orbit coupling, which would lower it for a heavy open-shell atom. It isn't the ion energy at which sputtering begins, since an ion passes on only part of its energy, and that has to be turned outwards.", "check_against_measurements": "Three thresholds in r²SCAN were checked against electron-beam damage. A threshold's largest part is the energy to free an atom, which was checked by 24 elements' cohesive energies, without zero-point or spin–orbit terms. In r²SCAN those are a mean of 0.36 eV (6%) off, and the differences between elements 0.51 eV (25%), of which 94% have the right sign. The three thresholds meet the marks that were set beforehand, and those differences miss theirs, of 20%. Neither check has a surface of this sort, so it's unchecked.", "slab": "Hf₃₂F₂O₆₃, over 106 Å². The slab was cut from the bulk crystal, with 4 trilayers, of which the lowest is held. Its back is bare and relaxed. All that, and any count in its name, describes the surface as it was first made. A further search with nothing added, on learned potentials and then in DFT, found a rearranged form, which is the start here. Its energy against the first, in eV a cell, is -0.35 in r²SCAN+rVV10, -0.07 in RPBE and -0.15 in rev-vdW-DF2. Back bonds broken: 2 Hf–O. New ones: 2 Hf–O. A real surface needn't have this form. The modified layer is the lowest, in r²SCAN+rVV10 in our DFT code, of those that learned potentials proposed after 4,955 trial structures. A plasma leaves a layer that is less ordered, and often thicker. Its lattice is r²SCAN+rVV10's, from our DFT code. Its free atoms were relaxed in r²SCAN in VASP, to a largest force of 0.04 eV/Å.", "threshold_in_r²SCAN": {"eV": 8.36, "between_eV": [8.263, 8.717], "found": "where the spare energy vanishes, by interpolation", "the_F_leaves_just_above_it_as": "F", "ratio_to_the_frozen_removal_energy": 1.13}, "doubts": ["Some of these results are doubtful; see the notes after them."], "the_kicked_atoms": {"about": "In r²SCAN, before the kick. Bonds are judged by distance, up to 1.25 times the covalent radii's sum, but none is counted between a compound's cations, and only one for an H on a non-metal. Bader's charges scatter by about 0.1 e between like atoms.", "kicked_mass_Da": 19.0, "depth_of_the_F_under_the_highest_atom_Å": 0.0, "bonds_to_the_rest_Å": {"F–Hf": [2.01, 2.33]}, "Bader_charges_e": {"the_kicked_F": -0.75, "mean_of_the_atoms_that_hold_it": {"Hf": 2.59}}, "the_slab's_gap_on_these_k_points_eV": 4.29}, "frozen_removal_energy": {"about": "The energy to take the kicked atoms far away with every atom frozen, theirs and the slab's, as single points on the r²SCAN structure. The slab and the free atoms are each neutral, and each the lowest that a few starting spins led to. The other methods start from r²SCAN's electronic states, and only rVV10 has long-range dispersion. Nothing relaxes, so it's more than a desorption energy.", "eV": {"r²SCAN": 7.38, "r²SCAN+rVV10": 7.44, "PBEsol": 7.62, "RPBE": 6.93, "HSE06": 7.16}, "the_methods": "agree that it costs energy", "spread_eV": 0.7, "spread_%_of_r²SCAN's": 9.4, "moments_in_r²SCAN_μB": {"free F": 1, "the slab that is left": 1.0}}, "trials_in_r²SCAN": [{"kick_eV": 8.263, "outcome": "F comes clear, but would fall back", "after_fs": 64, "steps_calculated": 42, "highest_rise_Å": 3.66, "kinetic_energy_along_the_normal_eV": 1.44, "binding_that_remains_eV": 1.45, "spare_eV": -0.11, "gained_by_changes_of_spin_state_eV": 0.03, "drift_of_the_total_energy_%_of_the_kick": 1.3}, {"kick_eV": 8.717, "outcome": "F leaves", "after_fs": 60, "steps_calculated": 42, "highest_rise_Å": 3.69, "kinetic_energy_along_the_normal_eV": 1.94, "binding_that_remains_eV": 1.41, "spare_eV": 0.4, "gained_by_changes_of_spin_state_eV": 0.03, "drift_of_the_total_energy_%_of_the_kick": 1.5}, {"kick_eV": 10.63, "outcome": "F leaves", "after_fs": 45, "steps_calculated": 42, "highest_rise_Å": 3.56, "kinetic_energy_along_the_normal_eV": 3.94, "binding_that_remains_eV": 1.36, "spare_eV": 2.49, "gained_by_changes_of_spin_state_eV": 0.02, "drift_of_the_total_energy_%_of_the_kick": 0.9}], "the_slowest_flight_that_left": {"about": "In r²SCAN, after the kick of 8.717 eV. The rise, the kinetic energy and the pull are along the normal, for the centre of mass of the kicked atoms with any ligands that hung on them, less any that have broken away. Their moment is that within the PAW spheres, which hold only part of it.", "columns": ["fs", "rise_Å", "kinetic_energy_eV", "the_cell's_potential_energy_eV", "pull_back_eV_per_Å", "moment_μB"], "rows": [[5.85, 0.54, 7.65, 1.08, 3.2, 0.0], [12.29, 1.07, 5.89, 2.77, 3.15, 0.0], [18.37, 1.51, 4.61, 3.93, 2.58, 0.0], [26.67, 2.04, 3.47, 4.98, 1.78, 0.0], [36.1, 2.56, 2.68, 5.68, 1.3, 0.0], [46.57, 3.08, 2.23, 6.07, 0.67, 0.32], [55.91, 3.52, 2.0, 6.31, 0.37, 0.37]], "hardest_pull_eV_per_Å": 3.38, "at_a_rise_of_Å": 0.72, "as_F_comes_clear": {"angle_from_the_normal_deg": 16, "kinetic_energy_of_its_sideways_motion_eV": 0.17, "kinetic_energy_of_the_slab_eV": 0.35, "largest_move_of_an_atom_of_the_slab_Å": 0.5}}, "least_energy_of_a_particle_that_could_give_the_kick": {"about": "By the kinematics of one elastic head-on collision, from the r²SCAN threshold. They hold only for one direct hit from behind the atom, as by an electron that has crossed a thin foil, and aren't thresholds for a plasma's ions.", "an_ion_eV": {"He": 14.5, "Ne": 8.37, "Ar": 9.57, "Kr": 13.9, "Xe": 18.9}, "an_electron_keV": 67.9}, "tests_of_the_method": {"The frozen removal energy in r²SCAN on a shifted 2×2 mesh": {"eV": 7.4, "difference_eV": 0.02, "difference_%": 0.3}}, "structure": {"about": "In Å, with atoms counted from 0.", "cell": [[10.179, 0.0, 0.0], [0.0, 10.368, 0.0], [0.0, 0.0, 24.3]], "symbols": ["O", "O", "O", "O", "O", "O", "O", "O", "Hf", "Hf", "Hf", "Hf", "Hf", "Hf", "Hf", "Hf", "O", "O", "O", "O", "O", "O", "O", "O", "O", "O", "O", "O", "O", "O", "O", "O", "Hf", "Hf", "Hf", "Hf", "Hf", "Hf", "Hf", "Hf", "O", "O", "O", "O", "O", "O", "O", "O", "O", "O", "O", "O", "O", "O", "O", "O", "Hf", "Hf", "Hf", "Hf", "Hf", "Hf", "Hf", "Hf", "O", "O", "O", "O", "O", "O", "O", "O", "O", "O", "O", "O", "O", "O", "O", "O", "Hf", "Hf", "Hf", "Hf", "Hf", "Hf", "Hf", "Hf", "O", "O", "O", "O", "O", "O", "O", "F", "F"], "positions": [[4.043, 3.686, 2.0], [4.043, 8.87, 2.0], [9.132, 3.686, 2.0], [9.132, 8.87, 2.0], [1.29, 1.035, 2.263], [1.29, 6.219, 2.263], [6.38, 1.035, 2.263], [6.38, 6.219, 2.263], [2.806, 4.949, 2.895], [2.806, 10.134, 2.895], [7.896, 4.949, 2.895], [7.896, 10.134, 2.895], [0.106, 2.399, 3.099], [0.106, 7.583, 3.099], [5.196, 2.399, 3.099], [5.196, 7.583, 3.099], [1.55, 3.67, 3.667], [1.55, 8.854, 3.667], [6.64, 3.67, 3.667], [6.64, 8.854, 3.667], [3.633, 1.3, 3.998], [3.633, 6.484, 3.998], [8.723, 1.3, 3.998], [8.723, 6.484, 3.998], [3.923, 3.98, 4.558], [3.913, 9.151, 4.596], [9.01, 3.976, 4.582], [9.001, 9.171, 4.606], [0.862, 1.609, 4.997], [0.863, 6.792, 5.006], [5.959, 1.598, 4.973], [5.957, 6.79, 4.994], [2.482, 2.804, 5.446], [2.456, 8.005, 5.479], [7.567, 2.795, 5.454], [7.549, 7.997, 5.464], [4.772, 0.218, 5.808], [4.738, 5.415, 5.81], [9.827, 0.253, 5.831], [9.841, 5.405, 5.825], [1.224, 4.158, 6.292], [1.22, 9.375, 6.299], [6.338, 4.19, 6.255], [6.327, 9.335, 6.304], [3.204, 1.278, 6.692], [3.168, 6.478, 6.731], [8.259, 1.276, 6.686], [8.279, 6.493, 6.736], [3.611, 3.831, 7.081], [3.551, 8.997, 7.208], [8.713, 3.838, 7.158], [8.666, 9.012, 7.218], [0.461, 1.029, 7.707], [0.42, 6.16, 7.698], [5.591, 0.986, 7.602], [5.503, 6.157, 7.687], [2.088, 4.944, 8.073], [2.056, 10.139, 8.083], [7.149, 4.932, 8.055], [7.157, 10.158, 8.116], [4.411, 2.405, 8.39], [4.265, 7.509, 8.528], [9.507, 2.494, 8.534], [9.356, 7.534, 8.465], [0.912, 3.656, 9.044], [0.747, 8.766, 8.923], [6.025, 3.526, 8.863], [5.766, 8.885, 8.957], [2.897, 1.267, 9.283], [2.729, 6.382, 9.4], [8.045, 1.281, 9.305], [7.783, 6.488, 9.355], [3.396, 3.841, 9.62], [3.057, 9.1, 9.876], [8.274, 4.0, 9.77], [8.146, 9.142, 9.895], [5.303, 1.578, 10.239], [5.032, 6.808, 10.367], [0.13, 1.772, 10.478], [-0.005, 6.71, 10.445], [1.963, 2.659, 10.747], [1.434, 8.087, 10.753], [6.783, 2.859, 10.835], [6.481, 8.109, 10.803], [4.086, 0.201, 10.927], [3.813, 5.217, 11.062], [9.036, 0.33, 10.983], [8.614, 5.653, 11.055], [0.344, 9.412, 11.629], [5.418, 9.396, 11.786], [2.851, 1.297, 11.908], [7.717, 1.385, 11.903], [7.588, 6.963, 11.982], [2.26, 4.247, 11.85], [5.445, 4.181, 11.514], [2.721, 7.005, 11.951], [8.152, 4.104, 12.258]], "held_atoms": [0, 1, 2, 3, 4, 5, 6, 7, 8, 9, 10, 11, 12, 13, 14, 15, 16, 17, 18, 19, 20, 21, 22, 23], "kicked_atoms": [96], "direction_of_the_kick": [0, 0, 1], "moves_of_over_0.2_Å_by_the_end_of_the_trial_at_8.717_eV": {"O 74": [0.08, -0.12, 0.48], "F 96": [0.19, 0.54, 3.69]}}, "notes_on_the_results": {"doubts": ["At 8.263 eV much binding remained where the trajectory stopped, 1.45 eV (18% of the kick). That usually means that the fragment still shares charge with the slab, which r²SCAN exaggerates. Any further loss to the slab is neglected.", "At 8.717 eV much binding remained where the trajectory stopped, 1.41 eV (16% of the kick). That usually means that the fragment still shares charge with the slab, which r²SCAN exaggerates. Any further loss to the slab is neglected."]}, "run_times": ["r²SCAN relaxation in VASP (97 atoms): 873 s on 16 vCPUs (AMD EPYC).", "single point in VASP (r²SCAN), 7 runs (96 to 97 atoms): 111 to 1,100 s each on 16 vCPUs (AMD EPYC).", "single points of a free atom or molecule in VASP, in several spin states (r²SCAN) (1 atoms): 45 s on 16 vCPUs (AMD EPYC).", "a leg of a r²SCAN trajectory in VASP, 6 runs (97 atoms): 2,308 to 5,272 s each on 16 vCPUs (AMD EPYC).", "single points in VASP (r²SCAN, r²SCAN+rVV10, PBEsol, RPBE), 2 runs (96 to 97 atoms): 250 to 594 s each on 16 vCPUs (AMD EPYC).", "single points of a free atom or molecule in VASP, in several spin states (r²SCAN, r²SCAN+rVV10, PBEsol, RPBE) (1 atoms): 59 s on 16 vCPUs (AMD EPYC).", "r²SCAN single point in VASP, with Bader's charges by critic2 (97 atoms): 220 s on 16 vCPUs (AMD EPYC).", "single points in VASP (r²SCAN, HSE06), 2 runs (96 to 97 atoms): 937 to 1,950 s each on 16 vCPUs (AMD EPYC).", "single points of a free atom or molecule in VASP, in several spin states (r²SCAN, HSE06) (1 atoms): 47 s on 16 vCPUs (AMD EPYC)."]}